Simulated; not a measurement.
{"material": "amorphous Ta₀.₇Lu₀.₃O₂.₂ on 4H-SiC", "family": "amorphous insulators on GaN and silicon carbide", "design": {"channel": "4H-SiC", "host": "Ta", "guest": "Lu", "share": 0.3, "nitrogen": 0}, "what": "one periodic stack of amorphous Ta₀.₇Lu₀.₃O₂.₂ and 4H-SiC(0001), with two interfaces", "formula": "Lu9Ta21C120H24O78Si120", "method": "Quenched from the melt with the learned potential PET-MAD, and partly relaxed in r²SCAN with the channel's inner planes held. The barriers use this stack's line-up, HSE06 edges for the channel, and dielectric-dependent PBE0 edges for the vibrating glass. The channel is two mirrored halves, whose backs are capped with hydrogen and face each other across a gap.", "check_against_measurements": {"summary": "Barriers for holes were compared with 18 photoemission values from three groups, mostly of simple oxides on GaN. A change of insulator within one group's values was 0.63 eV off, against 1.03 eV for predicting no change, but among the metal oxides alone it was hardly better than predicting no change. Barriers for electrons failed the same check (1.6 eV off, no better than no change), and oxynitrides, the interface's own dipole and the other properties are unchecked.", "properties": {"barrier for holes": {"bar": "missed, with an error in a change of 0.63 eV, where 0.5 was allowed and predicting no change gives 1.03", "least_change_taken_as_resolved": "0.65 eV"}}, "failed": {"barrier for electrons": "an error in a change of 1.63 eV, against a bar of 0.50 and 1.60 for predicting no change"}}, "known_limit": "Against 12 measured cases on GaN and SiC, ten of this method's conduction edges were within about 0.8 eV, as often high as low. MgO's was about 3 eV too low, and that of an oxide of Al and Ti 1.5 eV too high. So a change in the barrier for electrons between insulators was no better than predicting none.", "caveats": ["By our own rule, a cell is partly crystallised if its cations' strongest Bragg peak is over half a perfect crystal's. Glassy ones have 0.15 to 0.4 of it, and some lie between.", "The hybrid's gaps of these glasses can miss those of real films by about 2 eV either way. Silica's is 9.9 eV against a measured 8.9 (Afanas'ev and Stesmans, 2000), and MgO's barriers on GaN are 2.3 eV for holes and 0.1 for electrons, against a measured 1.2 and 2.8 (Supardan and colleagues, 2019)."], "quench_ps": 13.8, "partly_crystallised": false, "strongest_bragg_peak_of_the_cations": 0.27, "barriers_ev": {"electrons": 0.95, "holes": 1.57}, "r2scan_gap_at_one_k_point_ev": 2.472, "largest_force_left_ev_angstrom": 0.112, "structure_from_learned_potential": {"lattice_angstrom": [[9.228, 5.328, 0.0], [-9.228, 5.328, 0.0], [0.0, 0.0, 45.494]], "sites_fractional": [["Si", 0.0017, 0.5001, 0.603], ["Si", 0.1657, 0.8357, 0.6018], ["Si", 0.9995, 0.9996, 0.6025], ["Si", 0.1652, 0.335, 0.6026], ["Si", 0.3345, 0.6697, 0.6039], ["Si", 0.3336, 0.168, 0.6003], ["Si", 0.4966, 0.4975, 0.6019], ["Si", 0.6614, 0.832, 0.6029], ["Si", 0.4968, 0.999, 0.6019], ["Si", 0.6652, 0.3336, 0.6015], ["Si", 0.8332, 0.6698, 0.6022], ["Si", 0.8363, 0.1678, 0.603], ["C", 0.1662, 0.6678, 0.5896], ["C", 0.3326, 0.0003, 0.5877], ["C", 0.1655, 0.1679, 0.5891], ["C", 0.3313, 0.5012, 0.5891], ["C", 0.4989, 0.8346, 0.5883], ["C", 0.5001, 0.3333, 0.5876], ["C", 0.6654, 0.6672, 0.589], ["C", 0.8316, 0.9989, 0.5897], ["C", 0.667, 0.1662, 0.5897], ["C", 0.834, 0.5017, 0.5898], ["C", 0.9991, 0.8338, 0.5882], ["C", 0.9993, 0.3341, 0.5883], ["Si", 0.1667, 0.6666, 0.5475], ["Si", 0.3332, 0.9997, 0.5466], ["Si", 0.1662, 0.167, 0.5471], ["Si", 0.3327, 0.5004, 0.5474], ["Si", 0.4997, 0.8334, 0.547], ["Si", 0.5001, 0.3333, 0.5465], ["Si", 0.6665, 0.6671, 0.5472], ["Si", 0.8328, 0.9997, 0.5475], ["Si", 0.6668, 0.1663, 0.5473], ["Si", 0.8337, 0.5005, 0.5473], ["Si", 0.9997, 0.8333, 0.5468], ["Si", 0.9999, 0.3336, 0.547], ["C", 0.1667, 0.5, 0.5333], ["C", 0.3333, 0.8333, 0.5333], ["C", 0.1667, 1.0, 0.5333], ["C", 0.3333, 0.3333, 0.5333], ["C", 0.5, 0.6667, 0.5333], ["C", 0.5, 0.1667, 0.5333], ["C", 0.6667, 0.5, 0.5333], ["C", 0.8333, 0.8333, 0.5333], ["C", 0.6667, 1.0, 0.5333], ["C", 0.8333, 0.3333, 0.5333], ["C", 0.0, 0.6667, 0.5333], ["C", 0.0, 0.1667, 0.5333], ["Si", 0.1667, 0.5, 0.4917], ["Si", 0.3333, 0.8333, 0.4917], ["Si", 0.1667, 1.0, 0.4917], ["Si", 0.3333, 0.3333, 0.4917], ["Si", 0.5, 0.6667, 0.4917], ["Si", 0.5, 0.1667, 0.4917], ["Si", 0.6667, 0.5, 0.4917], ["Si", 0.8333, 0.8333, 0.4917], ["Si", 0.6667, 1.0, 0.4917], ["Si", 0.8333, 0.3333, 0.4917], ["Si", 0.0, 0.6667, 0.4917], ["Si", 0.0, 0.1667, 0.4917], ["C", 0.1667, 0.6667, 0.4778], ["C", 0.3333, 0.0, 0.4778], ["C", 0.1667, 0.1667, 0.4778], ["C", 0.3333, 0.5, 0.4778], ["C", 0.5, 0.8333, 0.4778], ["C", 0.5, 0.3333, 0.4778], ["C", 0.6667, 0.6667, 0.4778], ["C", 0.8333, 0.0, 0.4778], ["C", 0.6667, 0.1667, 0.4778], ["C", 0.8333, 0.5, 0.4778], ["C", 0.0, 0.8333, 0.4778], ["C", 0.0, 0.3333, 0.4778], ["Si", 0.1667, 0.6667, 0.4363], ["Si", 0.3333, 0.0, 0.4363], ["Si", 0.1667, 0.1667, 0.4363], ["Si", 0.3333, 0.5, 0.4363], ["Si", 0.5, 0.8333, 0.4363], ["Si", 0.5, 0.3333, 0.4363], ["Si", 0.6667, 0.6667, 0.4363], ["Si", 0.8333, 0.0, 0.4363], ["Si", 0.6667, 0.1667, 0.4363], ["Si", 0.8333, 0.5, 0.4363], ["Si", 0.0, 0.8333, 0.4363], ["Si", 0.0, 0.3333, 0.4363], ["C", 1.0, 0.5, 0.4226], ["C", 0.1667, 0.8333, 0.4226], ["C", 0.0, 0.0, 0.4226], ["C", 0.1667, 0.3333, 0.4226], ["C", 0.3333, 0.6667, 0.4226], ["C", 0.3333, 0.1667, 0.4226], ["C", 0.5, 0.5, 0.4226], ["C", 0.6667, 0.8333, 0.4226], ["C", 0.5, 1.0, 0.4226], ["C", 0.6667, 0.3333, 0.4226], ["C", 0.8333, 0.6667, 0.4226], ["C", 0.8333, 0.1667, 0.4226], ["Si", 1.0, 0.5, 0.381], ["Si", 0.1667, 0.8333, 0.381], ["Si", 0.0, 0.0, 0.381], ["Si", 0.1667, 0.3333, 0.381], ["Si", 0.3333, 0.6667, 0.381], ["Si", 0.3333, 0.1667, 0.381], ["Si", 0.5, 0.5, 0.381], ["Si", 0.6667, 0.8333, 0.381], ["Si", 0.5, 1.0, 0.381], ["Si", 0.6667, 0.3333, 0.381], ["Si", 0.8333, 0.6667, 0.381], ["Si", 0.8333, 0.1667, 0.381], ["C", 0.1667, 0.6667, 0.3671], ["C", 0.3333, 0.0, 0.3671], ["C", 0.1667, 0.1667, 0.3671], ["C", 0.3333, 0.5, 0.3671], ["C", 0.5, 0.8333, 0.3671], ["C", 0.5, 0.3333, 0.3671], ["C", 0.6667, 0.6667, 0.3671], ["C", 0.8333, 0.0, 0.3671], ["C", 0.6667, 0.1667, 0.3671], ["C", 0.8333, 0.5, 0.3671], ["C", 0.0, 0.8333, 0.3671], ["C", 0.0, 0.3333, 0.3671], ["H", 0.1667, 0.6667, 0.3436], ["H", 0.3333, 0.0, 0.3436], ["H", 0.1667, 0.1667, 0.3436], ["H", 0.3333, 0.5, 0.3436], ["H", 0.5, 0.8333, 0.3436], ["H", 0.5, 0.3333, 0.3436], ["H", 0.6667, 0.6667, 0.3436], ["H", 0.8333, 0.0, 0.3436], ["H", 0.6667, 0.1667, 0.3436], ["H", 0.8333, 0.5, 0.3436], ["H", 0.0, 0.8333, 0.3436], ["H", 0.0, 0.3333, 0.3436], ["Si", 0.9992, 0.5032, 0.999], ["Si", 0.1679, 0.8411, 0.9956], ["Si", 0.0012, 0.0022, 0.9991], ["Si", 0.1642, 0.3329, 1.0], ["Si", 0.3384, 0.6677, 0.9984], ["Si", 0.3382, 0.17, 0.9993], ["Si", 0.4986, 0.5008, 0.0008], ["Si", 0.6686, 0.8376, 0.0017], ["Si", 0.5015, 0.0017, 0.0007], ["Si", 0.67, 0.3385, 0.9996], ["Si", 0.8317, 0.6735, 0.9987], ["Si", 0.8348, 0.1716, 0.0009], ["C", 0.1695, 0.6716, 0.0106], ["C", 0.3344, 0.0021, 0.0131], ["C", 0.1691, 0.1673, 0.0128], ["C", 0.3314, 0.4995, 0.0138], ["C", 0.5004, 0.8356, 0.0139], ["C", 0.5025, 0.3356, 0.0135], ["C", 0.6653, 0.6682, 0.0142], ["C", 0.837, 0.005, 0.0141], ["C", 0.6675, 0.1704, 0.0138], ["C", 0.8337, 0.5058, 0.0128], ["C", 0.0007, 0.8362, 0.0126], ["C", 0.0008, 0.3378, 0.0142], ["Si", 0.1673, 0.668, 0.0539], ["Si", 0.3328, 0.9999, 0.0548], ["Si", 0.1671, 0.1663, 0.0549], ["Si", 0.3326, 0.4999, 0.0552], ["Si", 0.4995, 0.8335, 0.0554], ["Si", 0.5004, 0.3334, 0.0553], ["Si", 0.6666, 0.6667, 0.0555], ["Si", 0.8345, 0.001, 0.0555], ["Si", 0.6667, 0.1674, 0.0554], ["Si", 0.8333, 0.5013, 0.0549], ["Si", 0.0004, 0.8338, 0.0545], ["Si", 0.0004, 0.3345, 0.0554], ["C", 0.1667, 0.5, 0.0691], ["C", 0.3333, 0.8333, 0.0691], ["C", 0.1667, 1.0, 0.0691], ["C", 0.3333, 0.3333, 0.0691], ["C", 0.5, 0.6667, 0.0691], ["C", 0.5, 0.1667, 0.0691], ["C", 0.6667, 0.5, 0.0691], ["C", 0.8333, 0.8333, 0.0691], ["C", 0.6667, 1.0, 0.0691], ["C", 0.8333, 0.3333, 0.0691], ["C", 0.0, 0.6667, 0.0691], ["C", 0.0, 0.1667, 0.0691], ["Si", 0.1667, 0.5, 0.1107], ["Si", 0.3333, 0.8333, 0.1107], ["Si", 0.1667, 1.0, 0.1107], ["Si", 0.3333, 0.3333, 0.1107], ["Si", 0.5, 0.6667, 0.1107], ["Si", 0.5, 0.1667, 0.1107], ["Si", 0.6667, 0.5, 0.1107], ["Si", 0.8333, 0.8333, 0.1107], ["Si", 0.6667, 1.0, 0.1107], ["Si", 0.8333, 0.3333, 0.1107], ["Si", 0.0, 0.6667, 0.1107], ["Si", 0.0, 0.1667, 0.1107], ["C", 0.1667, 0.6667, 0.1246], ["C", 0.3333, 0.0, 0.1246], ["C", 0.1667, 0.1667, 0.1246], ["C", 0.3333, 0.5, 0.1246], ["C", 0.5, 0.8333, 0.1246], ["C", 0.5, 0.3333, 0.1246], ["C", 0.6667, 0.6667, 0.1246], ["C", 0.8333, 0.0, 0.1246], ["C", 0.6667, 0.1667, 0.1246], ["C", 0.8333, 0.5, 0.1246], ["C", 0.0, 0.8333, 0.1246], ["C", 0.0, 0.3333, 0.1246], ["Si", 0.1667, 0.6667, 0.166], ["Si", 0.3333, 0.0, 0.166], ["Si", 0.1667, 0.1667, 0.166], ["Si", 0.3333, 0.5, 0.166], ["Si", 0.5, 0.8333, 0.166], ["Si", 0.5, 0.3333, 0.166], ["Si", 0.6667, 0.6667, 0.166], ["Si", 0.8333, 0.0, 0.166], ["Si", 0.6667, 0.1667, 0.166], ["Si", 0.8333, 0.5, 0.166], ["Si", 0.0, 0.8333, 0.166], ["Si", 0.0, 0.3333, 0.166], ["C", 1.0, 0.5, 0.1798], ["C", 0.1667, 0.8333, 0.1798], ["C", 0.0, 0.0, 0.1798], ["C", 0.1667, 0.3333, 0.1798], ["C", 0.3333, 0.6667, 0.1798], ["C", 0.3333, 0.1667, 0.1798], ["C", 0.5, 0.5, 0.1798], ["C", 0.6667, 0.8333, 0.1798], ["C", 0.5, 1.0, 0.1798], ["C", 0.6667, 0.3333, 0.1798], ["C", 0.8333, 0.6667, 0.1798], ["C", 0.8333, 0.1667, 0.1798], ["Si", 1.0, 0.5, 0.2214], ["Si", 0.1667, 0.8333, 0.2214], ["Si", 0.0, 0.0, 0.2214], ["Si", 0.1667, 0.3333, 0.2214], ["Si", 0.3333, 0.6667, 0.2214], ["Si", 0.3333, 0.1667, 0.2214], ["Si", 0.5, 0.5, 0.2214], ["Si", 0.6667, 0.8333, 0.2214], ["Si", 0.5, 1.0, 0.2214], ["Si", 0.6667, 0.3333, 0.2214], ["Si", 0.8333, 0.6667, 0.2214], ["Si", 0.8333, 0.1667, 0.2214], ["C", 0.1667, 0.6667, 0.2352], ["C", 0.3333, 0.0, 0.2352], ["C", 0.1667, 0.1667, 0.2352], ["C", 0.3333, 0.5, 0.2352], ["C", 0.5, 0.8333, 0.2352], ["C", 0.5, 0.3333, 0.2352], ["C", 0.6667, 0.6667, 0.2352], ["C", 0.8333, 0.0, 0.2352], ["C", 0.6667, 0.1667, 0.2352], ["C", 0.8333, 0.5, 0.2352], ["C", 0.0, 0.8333, 0.2352], ["C", 0.0, 0.3333, 0.2352], ["H", 0.1667, 0.6667, 0.2588], ["H", 0.3333, 0.0, 0.2588], ["H", 0.1667, 0.1667, 0.2588], ["H", 0.3333, 0.5, 0.2588], ["H", 0.5, 0.8333, 0.2588], ["H", 0.5, 0.3333, 0.2588], ["H", 0.6667, 0.6667, 0.2588], ["H", 0.8333, 0.0, 0.2588], ["H", 0.6667, 0.1667, 0.2588], ["H", 0.8333, 0.5, 0.2588], ["H", 0.0, 0.8333, 0.2588], ["H", 0.0, 0.3333, 0.2588], ["O", 0.1341, 0.9845, 0.8688], ["O", 0.5109, 0.952, 0.8676], ["O", 0.8375, 0.0066, 0.9199], ["Lu", 0.6742, 0.845, 0.7288], ["Ta", 0.8222, 0.4673, 0.7748], ["Ta", 0.3281, 0.0196, 0.6629], ["O", 0.1634, 0.9679, 0.6868], ["O", 0.0333, 0.9607, 0.7879], ["Lu", 0.1558, 0.9878, 0.9227], ["Lu", 0.9851, 0.5227, 0.8567], ["Ta", 0.965, 0.8394, 0.6675], ["O", 0.163, 0.6035, 0.7119], ["O", 0.959, 0.3115, 0.9153], ["O", 0.6168, 0.382, 0.7674], ["O", 0.4939, 0.4849, 0.6368], ["O", 0.3159, 0.9997, 0.8034], ["O", 0.8222, 0.6926, 0.9629], ["O", 0.3494, 0.689, 0.6391], ["O", 0.9099, 0.4108, 0.7462], ["Ta", 0.5037, 0.8281, 0.6688], ["Ta", 0.3434, 0.6596, 0.7832], ["O", 0.5019, 0.8173, 0.813], ["O", 0.6414, 0.824, 0.6392], ["Lu", 0.8033, 0.7902, 0.7961], ["Lu", 0.3983, 0.1348, 0.766], ["Ta", 0.6589, 0.3081, 0.6784], ["O", 0.8548, 0.1787, 0.6393], ["O", 0.3685, 0.663, 0.9634], ["O", 0.044, 0.2564, 0.7607], ["O", 0.8416, 0.1818, 0.9649], ["O", 0.2576, 0.5223, 0.9147], ["O", 0.7749, 0.6264, 0.8708], ["Ta", 0.8502, 0.3916, 0.9307], ["Ta", 0.4343, 0.5735, 0.9333], ["Ta", 0.5006, 0.1492, 0.9397], ["O", 0.1468, 0.3328, 0.6387], ["O", 0.4734, 0.8173, 0.758], ["O", 0.2319, 0.1425, 0.7405], ["Ta", 0.053, 0.0834, 0.7559], ["Lu", 0.2954, 0.1329, 0.8375], ["O", 0.5085, 0.012, 0.9639], ["O", 0.9949, 0.0068, 0.9618], ["O", 0.1692, 0.868, 0.9607], ["O", 0.1671, 0.8555, 0.6378], ["O", 0.8983, 0.6673, 0.7729], ["O", 0.1326, 0.1986, 0.9085], ["O", 0.8396, 0.8796, 0.8395], ["O", 0.9091, 0.5292, 0.9039], ["O", 0.8296, 0.3143, 0.6861], ["Ta", 0.5106, 0.4807, 0.7861], ["O", 0.9749, 0.4916, 0.9634], ["O", 0.3389, 0.8588, 0.6852], ["O", 0.618, 0.6556, 0.7621], ["O", 0.2077, 0.7109, 0.8721], ["O", 0.8148, 0.2975, 0.8637], ["O", 0.7587, 0.9606, 0.7754], ["Ta", 0.6286, 0.1618, 0.8597], ["O", 0.6804, 0.8445, 0.9664], ["O", 0.5205, 0.2538, 0.8543], ["O", 0.9122, 0.9652, 0.7303], ["O", 0.3584, 0.1756, 0.9626], ["O", 0.4231, 0.6194, 0.8646], ["O", 0.1476, 0.5998, 0.7694], ["O", 0.6155, 0.7099, 0.9155], ["Ta", 0.7925, 0.8208, 0.9358], ["O", 0.6711, 0.3341, 0.9625], ["O", 0.4763, 0.1517, 0.6894], ["O", 0.6621, 0.3329, 0.6379], ["Ta", 0.1083, 0.4365, 0.7402], ["O", 0.9847, 0.7013, 0.6925], ["O", 0.9966, 0.9855, 0.6385], ["O", 0.662, 0.4634, 0.6945], ["O", 0.5064, 0.6873, 0.6929], ["O", 0.3787, 0.5301, 0.8046], ["Ta", 0.2258, 0.3805, 0.8841], ["O", 0.1082, 0.4136, 0.8607], ["O", 0.6421, 0.5609, 0.8161], ["O", 0.3735, 0.2793, 0.7953], ["O", 0.305, 0.5091, 0.7509], ["O", 0.3382, 0.1593, 0.6365], ["O", 0.8046, 0.8131, 0.6863], ["O", 0.4907, 0.4946, 0.9649], ["Ta", 0.9349, 0.8147, 0.863], ["O", 0.1433, 0.3112, 0.9644], ["O", 0.6333, 0.9672, 0.6937], ["O", 0.6509, 0.1165, 0.8201], ["Lu", 0.1269, 0.7938, 0.7931], ["O", 0.0011, 0.7354, 0.8336], ["O", 0.4319, 0.4318, 0.906], ["Ta", 0.1681, 0.7754, 0.7105], ["Lu", 0.627, 0.6095, 0.6694], ["O", 0.3146, 0.3287, 0.8544], ["O", 0.8385, 0.6841, 0.639], ["Ta", 0.9866, 0.1789, 0.9374], ["O", 0.0792, 0.3404, 0.7003], ["O", 0.2453, 0.6984, 0.817], ["O", 0.2059, 0.8659, 0.7462], ["O", 0.88, 0.4495, 0.811], ["O", 0.0067, 0.4892, 0.6397], ["O", 0.9399, 0.8316, 0.909], ["O", 0.4812, 0.9937, 0.6387], ["Lu", 0.5524, 0.4996, 0.8636], ["Ta", 0.6065, 0.987, 0.7877], ["O", 0.3726, 0.0606, 0.9102], ["Ta", 0.375, 0.7591, 0.8532], ["Ta", 0.9995, 0.3358, 0.6631], ["O", 0.5773, 0.0984, 0.7607], ["O", 0.6602, 0.2342, 0.9121]]}, "structure_after_r2scan": {"lattice_angstrom": [[9.228, 5.328, 0.0], [-9.228, 5.328, 0.0], [0.0, 0.0, 45.494]], "sites_fractional": [["Si", 0.0017, 0.4988, 0.6032], ["Si", 0.1659, 0.8341, 0.602], ["Si", 0.9998, 0.9985, 0.6028], ["Si", 0.1656, 0.3338, 0.6027], ["Si", 0.3346, 0.668, 0.6041], ["Si", 0.3338, 0.1666, 0.6008], ["Si", 0.4962, 0.4959, 0.6021], ["Si", 0.6619, 0.8309, 0.603], ["Si", 0.4971, 0.9974, 0.6022], ["Si", 0.6652, 0.3328, 0.6018], ["Si", 0.8335, 0.6682, 0.6021], ["Si", 0.836, 0.1664, 0.603], ["C", 0.1664, 0.6666, 0.5898], ["C", 0.3329, 0.9992, 0.5879], ["C", 0.166, 0.1667, 0.5892], ["C", 0.3314, 0.5001, 0.5891], ["C", 0.4992, 0.8335, 0.5885], ["C", 0.4999, 0.3319, 0.5878], ["C", 0.6655, 0.666, 0.5891], ["C", 0.8319, 0.998, 0.5898], ["C", 0.6668, 0.1653, 0.5898], ["C", 0.8341, 0.5003, 0.5898], ["C", 0.9994, 0.8328, 0.5882], ["C", 0.9992, 0.3328, 0.5882], ["Si", 0.1667, 0.6663, 0.5476], ["Si", 0.3333, 0.9995, 0.5467], ["Si", 0.1663, 0.1667, 0.5472], ["Si", 0.3326, 0.5002, 0.5475], ["Si", 0.4997, 0.8331, 0.5472], ["Si", 0.4999, 0.333, 0.5467], ["Si", 0.6664, 0.6668, 0.5473], ["Si", 0.8328, 0.9994, 0.5475], ["Si", 0.6667, 0.166, 0.5474], ["Si", 0.8337, 0.5002, 0.5474], ["Si", 0.9998, 0.8332, 0.5469], ["Si", 0.9999, 0.3334, 0.5471], ["C", 0.1667, 0.5, 0.5333], ["C", 0.3333, 0.8333, 0.5333], ["C", 0.1667, 1.0, 0.5333], ["C", 0.3333, 0.3333, 0.5333], ["C", 0.5, 0.6667, 0.5333], ["C", 0.5, 0.1667, 0.5333], ["C", 0.6667, 0.5, 0.5333], ["C", 0.8333, 0.8333, 0.5333], ["C", 0.6667, 1.0, 0.5333], ["C", 0.8333, 0.3333, 0.5333], ["C", 0.0, 0.6667, 0.5333], ["C", 0.0, 0.1667, 0.5333], ["Si", 0.1667, 0.5, 0.4917], ["Si", 0.3333, 0.8333, 0.4917], ["Si", 0.1667, 1.0, 0.4917], ["Si", 0.3333, 0.3333, 0.4917], ["Si", 0.5, 0.6667, 0.4917], ["Si", 0.5, 0.1667, 0.4917], ["Si", 0.6667, 0.5, 0.4917], ["Si", 0.8333, 0.8333, 0.4917], ["Si", 0.6667, 1.0, 0.4917], ["Si", 0.8333, 0.3333, 0.4917], ["Si", 0.0, 0.6667, 0.4917], ["Si", 0.0, 0.1667, 0.4917], ["C", 0.1667, 0.6667, 0.4778], ["C", 0.3333, 0.0, 0.4778], ["C", 0.1667, 0.1667, 0.4778], ["C", 0.3333, 0.5, 0.4778], ["C", 0.5, 0.8333, 0.4778], ["C", 0.5, 0.3333, 0.4778], ["C", 0.6667, 0.6667, 0.4778], ["C", 0.8333, 0.0, 0.4778], ["C", 0.6667, 0.1667, 0.4778], ["C", 0.8333, 0.5, 0.4778], ["C", 0.0, 0.8333, 0.4778], ["C", 0.0, 0.3333, 0.4778], ["Si", 0.1667, 0.6667, 0.4363], ["Si", 0.3333, 0.0, 0.4363], ["Si", 0.1667, 0.1667, 0.4363], ["Si", 0.3333, 0.5, 0.4363], ["Si", 0.5, 0.8333, 0.4363], ["Si", 0.5, 0.3333, 0.4363], ["Si", 0.6667, 0.6667, 0.4363], ["Si", 0.8333, 0.0, 0.4363], ["Si", 0.6667, 0.1667, 0.4363], ["Si", 0.8333, 0.5, 0.4363], ["Si", 0.0, 0.8333, 0.4363], ["Si", 0.0, 0.3333, 0.4363], ["C", 1.0, 0.5, 0.4226], ["C", 0.1667, 0.8333, 0.4226], ["C", 0.0, 0.0, 0.4226], ["C", 0.1667, 0.3333, 0.4226], ["C", 0.3333, 0.6667, 0.4226], ["C", 0.3333, 0.1667, 0.4226], ["C", 0.5, 0.5, 0.4226], ["C", 0.6667, 0.8333, 0.4226], ["C", 0.5, 1.0, 0.4226], ["C", 0.6667, 0.3333, 0.4226], ["C", 0.8333, 0.6667, 0.4226], ["C", 0.8333, 0.1667, 0.4226], ["Si", 1.0, 0.5, 0.381], ["Si", 0.1667, 0.8333, 0.381], ["Si", 0.0, 0.0, 0.381], ["Si", 0.1667, 0.3333, 0.381], ["Si", 0.3333, 0.6667, 0.381], ["Si", 0.3333, 0.1667, 0.381], ["Si", 0.5, 0.5, 0.381], ["Si", 0.6667, 0.8333, 0.381], ["Si", 0.5, 1.0, 0.381], ["Si", 0.6667, 0.3333, 0.381], ["Si", 0.8333, 0.6667, 0.381], ["Si", 0.8333, 0.1667, 0.381], ["C", 0.1667, 0.6667, 0.3671], ["C", 0.3333, 0.0, 0.3671], ["C", 0.1667, 0.1667, 0.3671], ["C", 0.3333, 0.5, 0.3671], ["C", 0.5, 0.8333, 0.3671], ["C", 0.5, 0.3333, 0.3671], ["C", 0.6667, 0.6667, 0.3671], ["C", 0.8333, 0.0, 0.3671], ["C", 0.6667, 0.1667, 0.3671], ["C", 0.8333, 0.5, 0.3671], ["C", 0.0, 0.8333, 0.3671], ["C", 0.0, 0.3333, 0.3671], ["H", 0.1667, 0.6667, 0.3436], ["H", 0.3333, 0.0, 0.3436], ["H", 0.1667, 0.1667, 0.3436], ["H", 0.3333, 0.5, 0.3436], ["H", 0.5, 0.8333, 0.3436], ["H", 0.5, 0.3333, 0.3436], ["H", 0.6667, 0.6667, 0.3436], ["H", 0.8333, 0.0, 0.3436], ["H", 0.6667, 0.1667, 0.3436], ["H", 0.8333, 0.5, 0.3436], ["H", 0.0, 0.8333, 0.3436], ["H", 0.0, 0.3333, 0.3436], ["Si", 0.9985, 0.5001, 0.9991], ["Si", 0.1666, 0.8374, 0.9961], ["Si", 0.0005, 0.9988, 0.9998], ["Si", 0.1636, 0.3299, 0.0004], ["Si", 0.3378, 0.6641, 0.9982], ["Si", 0.337, 0.1673, 1.0], ["Si", 0.4982, 0.4979, 0.0014], ["Si", 0.6676, 0.8352, 0.0019], ["Si", 0.4998, 0.9985, 0.0012], ["Si", 0.6687, 0.3352, 0.9997], ["Si", 0.8307, 0.6707, 0.9991], ["Si", 0.8343, 0.1687, 0.0008], ["C", 0.169, 0.6685, 0.0105], ["C", 0.3332, 0.9993, 0.0134], ["C", 0.1683, 0.1648, 0.0132], ["C", 0.3307, 0.4967, 0.0139], ["C", 0.4993, 0.8328, 0.0139], ["C", 0.5022, 0.3332, 0.0139], ["C", 0.6645, 0.6661, 0.0145], ["C", 0.8362, 0.0027, 0.0142], ["C", 0.667, 0.1675, 0.0137], ["C", 0.8331, 0.5032, 0.0127], ["C", 1.0, 0.8332, 0.0129], ["C", 0.0002, 0.3354, 0.0142], ["Si", 0.1673, 0.6673, 0.0538], ["Si", 0.3326, 0.9993, 0.0549], ["Si", 0.167, 0.1658, 0.0551], ["Si", 0.3323, 0.4994, 0.0552], ["Si", 0.4992, 0.8328, 0.0553], ["Si", 0.5005, 0.333, 0.0554], ["Si", 0.6664, 0.6663, 0.0555], ["Si", 0.8343, 0.0006, 0.0555], ["Si", 0.6667, 0.167, 0.0553], ["Si", 0.8331, 0.5008, 0.0548], ["Si", 0.0002, 0.8332, 0.0547], ["Si", 0.0002, 0.334, 0.0553], ["C", 0.1667, 0.5, 0.0691], ["C", 0.3333, 0.8333, 0.0691], ["C", 0.1667, 1.0, 0.0691], ["C", 0.3333, 0.3333, 0.0691], ["C", 0.5, 0.6667, 0.0691], ["C", 0.5, 0.1667, 0.0691], ["C", 0.6667, 0.5, 0.0691], ["C", 0.8333, 0.8333, 0.0691], ["C", 0.6667, 1.0, 0.0691], ["C", 0.8333, 0.3333, 0.0691], ["C", 0.0, 0.6667, 0.0691], ["C", 0.0, 0.1667, 0.0691], ["Si", 0.1667, 0.5, 0.1107], ["Si", 0.3333, 0.8333, 0.1107], ["Si", 0.1667, 1.0, 0.1107], ["Si", 0.3333, 0.3333, 0.1107], ["Si", 0.5, 0.6667, 0.1107], ["Si", 0.5, 0.1667, 0.1107], ["Si", 0.6667, 0.5, 0.1107], ["Si", 0.8333, 0.8333, 0.1107], ["Si", 0.6667, 1.0, 0.1107], ["Si", 0.8333, 0.3333, 0.1107], ["Si", 0.0, 0.6667, 0.1107], ["Si", 0.0, 0.1667, 0.1107], ["C", 0.1667, 0.6667, 0.1246], ["C", 0.3333, 0.0, 0.1246], ["C", 0.1667, 0.1667, 0.1246], ["C", 0.3333, 0.5, 0.1246], ["C", 0.5, 0.8333, 0.1246], ["C", 0.5, 0.3333, 0.1246], ["C", 0.6667, 0.6667, 0.1246], ["C", 0.8333, 0.0, 0.1246], ["C", 0.6667, 0.1667, 0.1246], ["C", 0.8333, 0.5, 0.1246], ["C", 0.0, 0.8333, 0.1246], ["C", 0.0, 0.3333, 0.1246], ["Si", 0.1667, 0.6667, 0.166], ["Si", 0.3333, 0.0, 0.166], ["Si", 0.1667, 0.1667, 0.166], ["Si", 0.3333, 0.5, 0.166], ["Si", 0.5, 0.8333, 0.166], ["Si", 0.5, 0.3333, 0.166], ["Si", 0.6667, 0.6667, 0.166], ["Si", 0.8333, 0.0, 0.166], ["Si", 0.6667, 0.1667, 0.166], ["Si", 0.8333, 0.5, 0.166], ["Si", 0.0, 0.8333, 0.166], ["Si", 0.0, 0.3333, 0.166], ["C", 1.0, 0.5, 0.1798], ["C", 0.1667, 0.8333, 0.1798], ["C", 0.0, 0.0, 0.1798], ["C", 0.1667, 0.3333, 0.1798], ["C", 0.3333, 0.6667, 0.1798], ["C", 0.3333, 0.1667, 0.1798], ["C", 0.5, 0.5, 0.1798], ["C", 0.6667, 0.8333, 0.1798], ["C", 0.5, 1.0, 0.1798], ["C", 0.6667, 0.3333, 0.1798], ["C", 0.8333, 0.6667, 0.1798], ["C", 0.8333, 0.1667, 0.1798], ["Si", 1.0, 0.5, 0.2214], ["Si", 0.1667, 0.8333, 0.2214], ["Si", 0.0, 0.0, 0.2214], ["Si", 0.1667, 0.3333, 0.2214], ["Si", 0.3333, 0.6667, 0.2214], ["Si", 0.3333, 0.1667, 0.2214], ["Si", 0.5, 0.5, 0.2214], ["Si", 0.6667, 0.8333, 0.2214], ["Si", 0.5, 1.0, 0.2214], ["Si", 0.6667, 0.3333, 0.2214], ["Si", 0.8333, 0.6667, 0.2214], ["Si", 0.8333, 0.1667, 0.2214], ["C", 0.1667, 0.6667, 0.2352], ["C", 0.3333, 0.0, 0.2352], ["C", 0.1667, 0.1667, 0.2352], ["C", 0.3333, 0.5, 0.2352], ["C", 0.5, 0.8333, 0.2352], ["C", 0.5, 0.3333, 0.2352], ["C", 0.6667, 0.6667, 0.2352], ["C", 0.8333, 0.0, 0.2352], ["C", 0.6667, 0.1667, 0.2352], ["C", 0.8333, 0.5, 0.2352], ["C", 0.0, 0.8333, 0.2352], ["C", 0.0, 0.3333, 0.2352], ["H", 0.1667, 0.6667, 0.2588], ["H", 0.3333, 0.0, 0.2588], ["H", 0.1667, 0.1667, 0.2588], ["H", 0.3333, 0.5, 0.2588], ["H", 0.5, 0.8333, 0.2588], ["H", 0.5, 0.3333, 0.2588], ["H", 0.6667, 0.6667, 0.2588], ["H", 0.8333, 0.0, 0.2588], ["H", 0.6667, 0.1667, 0.2588], ["H", 0.8333, 0.5, 0.2588], ["H", 0.0, 0.8333, 0.2588], ["H", 0.0, 0.3333, 0.2588], ["O", 0.1288, 0.9538, 0.8698], ["O", 0.4998, 0.9164, 0.8701], ["O", 0.8373, 0.9987, 0.92], ["Lu", 0.6636, 0.8281, 0.7307], ["Ta", 0.8137, 0.4402, 0.7752], ["Ta", 0.3295, 0.0162, 0.6634], ["O", 0.1649, 0.9651, 0.6873], ["O", 0.0294, 0.939, 0.7909], ["Lu", 0.1509, 0.9716, 0.9224], ["Lu", 0.9777, 0.4914, 0.8566], ["Ta", 0.9697, 0.837, 0.6672], ["O", 0.1555, 0.5864, 0.7121], ["O", 0.9628, 0.3011, 0.9155], ["O", 0.6104, 0.3611, 0.7666], ["O", 0.4928, 0.4835, 0.637], ["O", 0.3125, 0.968, 0.8045], ["O", 0.8193, 0.688, 0.9634], ["O", 0.349, 0.6851, 0.6395], ["O", 0.9034, 0.3883, 0.7462], ["Ta", 0.5042, 0.8238, 0.669], ["Ta", 0.3374, 0.6329, 0.7836], ["O", 0.4936, 0.7828, 0.8143], ["O", 0.6428, 0.8217, 0.6395], ["Lu", 0.7964, 0.7663, 0.7971], ["Lu", 0.3898, 0.1038, 0.767], ["Ta", 0.6599, 0.3091, 0.6786], ["O", 0.8524, 0.1747, 0.6394], ["O", 0.3677, 0.6546, 0.9632], ["O", 0.0403, 0.2365, 0.7612], ["O", 0.8425, 0.1783, 0.9647], ["O", 0.2531, 0.5005, 0.9149], ["O", 0.7682, 0.5975, 0.8721], ["Ta", 0.8499, 0.3749, 0.9317], ["Ta", 0.4309, 0.5593, 0.9338], ["Ta", 0.4963, 0.1424, 0.9406], ["O", 0.1472, 0.3307, 0.6387], ["O", 0.4693, 0.7979, 0.7596], ["O", 0.2199, 0.115, 0.7427], ["Ta", 0.0438, 0.059, 0.7588], ["Lu", 0.2923, 0.1031, 0.8389], ["O", 0.5025, 0.0044, 0.9644], ["O", 0.9936, 0.0008, 0.9625], ["O", 0.1664, 0.8609, 0.9611], ["O", 0.1672, 0.8522, 0.6381], ["O", 0.8916, 0.641, 0.7748], ["O", 0.1346, 0.1828, 0.9095], ["O", 0.8328, 0.8494, 0.8408], ["O", 0.9057, 0.5073, 0.9038], ["O", 0.8313, 0.3163, 0.686], ["Ta", 0.5045, 0.4534, 0.7869], ["O", 0.9745, 0.4853, 0.9634], ["O", 0.3382, 0.8509, 0.6855], ["O", 0.6087, 0.634, 0.7642], ["O", 0.1997, 0.6774, 0.8729], ["O", 0.8093, 0.2665, 0.8649], ["O", 0.7536, 0.9398, 0.7791], ["Ta", 0.6224, 0.1314, 0.8645], ["O", 0.6788, 0.8419, 0.9665], ["O", 0.5178, 0.2249, 0.8564], ["O", 0.8993, 0.9315, 0.7348], ["O", 0.3576, 0.1713, 0.9634], ["O", 0.4071, 0.5788, 0.8652], ["O", 0.141, 0.5747, 0.7702], ["O", 0.6096, 0.7011, 0.916], ["Ta", 0.7865, 0.8128, 0.9361], ["O", 0.6683, 0.3259, 0.9625], ["O", 0.4793, 0.1472, 0.6896], ["O", 0.6619, 0.3321, 0.6381], ["Ta", 0.1006, 0.4137, 0.7399], ["O", 0.9869, 0.6952, 0.6915], ["O", 0.9987, 0.9848, 0.6387], ["O", 0.661, 0.4642, 0.6945], ["O", 0.5059, 0.6801, 0.6926], ["O", 0.3633, 0.4942, 0.8038], ["Ta", 0.2262, 0.3635, 0.8838], ["O", 0.1017, 0.3824, 0.86], ["O", 0.6312, 0.5323, 0.8176], ["O", 0.3734, 0.2501, 0.797], ["O", 0.2985, 0.4904, 0.7497], ["O", 0.3384, 0.1557, 0.6371], ["O", 0.8112, 0.8125, 0.6865], ["O", 0.4907, 0.4864, 0.9655], ["Ta", 0.9277, 0.7847, 0.8642], ["O", 0.1441, 0.3062, 0.9648], ["O", 0.6303, 0.957, 0.6954], ["O", 0.6396, 0.0803, 0.8245], ["Lu", 0.1204, 0.764, 0.7944], ["O", 0.9953, 0.7033, 0.8351], ["O", 0.4343, 0.4152, 0.9076], ["Ta", 0.1665, 0.7604, 0.7104], ["Lu", 0.6322, 0.6111, 0.6683], ["O", 0.3111, 0.2959, 0.8561], ["O", 0.8389, 0.6806, 0.6389], ["Ta", 0.9903, 0.1695, 0.938], ["O", 0.0715, 0.3214, 0.7], ["O", 0.2379, 0.6686, 0.8179], ["O", 0.2006, 0.8446, 0.7468], ["O", 0.8652, 0.4149, 0.8114], ["O", 0.006, 0.4867, 0.6398], ["O", 0.9311, 0.8137, 0.9093], ["O", 0.4815, 0.9886, 0.6391], ["Lu", 0.5474, 0.4629, 0.8651], ["Ta", 0.5986, 0.9622, 0.791], ["O", 0.3708, 0.0523, 0.9106], ["Ta", 0.3672, 0.7266, 0.8544], ["Ta", 0.998, 0.3309, 0.6627], ["O", 0.5782, 0.0814, 0.7643], ["O", 0.6585, 0.213, 0.9129]]}, "definitions": "The barrier for holes is the channel's valence edge less the insulator's, and that for electrons is the insulator's conduction edge less the channel's. By our own rule, the glass's valence edge passes over one filled level for every 20 anions, which in oxides usually puts it 0.2 to 0.7 eV under the highest, and with nitrogen can put it further. Its conduction edge passes over up to as many empty levels that are spread over fewer than ten atoms.", "run_times": ["r²SCAN and HSE06 on the channel's crystal (8 atoms): 8 s on 16 vCPUs (Intel Xeon).", "melt, quench and vibrations of the glass with PET-MAD, 6 runs (96 atoms): 981 to 3,598 s each on 4 vCPUs (AMD EPYC, Intel Xeon).", "r²SCAN relaxation of the glass in the DFT code, 6 runs (96 atoms): 207 to 634 s each on 16 vCPUs (AMD EPYC, Intel Xeon).", "levels of the glass in the DFT code, once with HSE06 and twice with dielectric-dependent PBE0, 6 runs (96 atoms): 291 to 834 s each on 16 vCPUs (AMD EPYC, Intel Xeon).", "melt and quench of the insulator on the channel with PET-MAD, 10 runs (276 atoms): 590 to 1,591 s each on 16 vCPUs (AMD EPYC, Intel Xeon).", "r²SCAN relaxation of the stack in the DFT code, 10 runs (372 atoms): 273 to 892 s each on 16 vCPUs (Intel Xeon)."]}